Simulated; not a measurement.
{"formula": "CuGaSeS", "space_group": "Cc", "property": "quasiparticle band gap", "method": {"name": "G₀W₀ from r²SCAN with the DFT code's correction for the incomplete basis, without phonons or spin–orbit coupling, but for the values that name the coupling", "program": "The DFT code, with the basis correction from", "known_error": "In our tests on 40 compounds of Cu, G₀W₀ from r²SCAN with the basis correction and the self-energy's diagonal alone missed 26 measured band gaps by 0.3 eV on average (by 14% in the median) and by 0.8 at worst, and was too wide in 6 and too narrow in 20. It lay from 0.19 eV below to 0.78 eV above the 14 measured optical gaps, which excitons can lower, and differed from them by 7% in the median. Spin–orbit coupling was included in those tests."}, "notes": ["For the gap with spin–orbit coupling, each band edge is moved as the coupling moves it in r²SCAN."], "values": {"band_gap_eV": 1.74, "gap_type": "direct", "valence_top_at": "Γ", "conduction_bottom_at": "Γ", "least_direct_gap_eV": 1.74, "numerical_error_eV": 0.25, "quasiparticle_weight_at_valence_top": 0.71, "quasiparticle_weight_at_conduction_bottom": 0.78, "gap_between_the_same_states_in_r²SCAN_eV": 0.9, "gap_between_the_same_states_with_bare_exchange_eV": 9.7, "band_gap_with_spin_orbit_eV": 1.74, "least_direct_gap_with_spin_orbit_eV": 1.74}, "measured": ["Measured on CuGaSSe (I-42d): band gap 2.08 eV (experimental value quoted from Samanta).", "Measured on CuGaSSe (I-42d): optical gap 1.92 eV (temperature not clearly stated, probably 77 K, absorption).", "Measured on CuGaSSe (I-42d): optical gap 1.92 eV (absorption)."], "structure": {"cell": {"a": 7.725, "b": 7.727, "c": 6.614, "beta": 125.33}, "sites": [["Cu", "4a", 0, 0.1403, 0], ["Ga", "4a", 0.0201, 0.3806, 0.5007], ["Se", "4a", 0.1366, 0.1216, 0.7502], ["S", "4a", 0.139, 0.3764, 0.2509]], "relaxed_in": "r²SCAN", "starting_structure": "a calculated one from the Open Quantum Materials Database"}, "ground_state": {"method": "r²SCAN", "program": "dft", "energy_above_hull_meV_per_atom": 5, "band_gap_eV": 0.9, "magnetic_order": "none"}, "notes_on_the_results": {"notes": ["On 75 k-points, with the screening and the empty bands cut off at 100 eV, G₀W₀'s gap is an unconverged 1.31 eV between the final edge states. Extrapolating the mesh, from 32 and 75 points, changes that by +0.04 eV. The DFT code's own correction for the incomplete basis, taken from two further runs on that finer mesh, one without it and one with it and with the program's own choice of bands and screening cutoff, changes it by +0.39 eV. The numerical error is about ±0.25 eV, mostly from the basis. The basis's share of that error isn't measured for this crystal, but is taken as 40% of the correction, and at least 0.25 eV.", "The compact d levels of Cu converge very slowly with the basis in GW, so where they form a band edge, the gap rests on the DFT code's correction for that basis, and may be off by a few tenths of an eV.", "Spin–orbit coupling changes r²SCAN's gap by under 0.02 eV.", "As is usual, this G₀W₀ takes only the self-energy's diagonal, and linearises the quasiparticle equation. The weights Z are from the runs without the basis correction.", "The DFT code gives the quasiparticle levels and their correction for the basis, and our own scripts extrapolate them in k-points and interpolate them onto a denser mesh of k-points."]}, "run_times": {"this_property": ["G₀W₀@r²SCAN quasiparticle energies with their ground state (8 atoms, 32 k-points, 420 bands, 100 eV screening cutoff): 38 s on 4 vCPUs (Intel Xeon).", "G₀W₀@r²SCAN quasiparticle energies with their ground state (8 atoms, 75 k-points, 420 bands, 100 eV screening cutoff): 66 s on 16 vCPUs (Intel Xeon).", "r²SCAN single point with band energies (8 atoms, 128 k-points, bands at 29 k-points): 13 s on 4 vCPUs (Intel Xeon).", "G₀W₀@r²SCAN quasiparticle energies without the basis correction, with their ground state (8 atoms, 75 k-points, 420 bands, 100 eV screening cutoff): 2.2 min on 4 vCPUs (Intel Xeon).", "G₀W₀@r²SCAN quasiparticle energies with the basis correction, with their ground state (8 atoms, 75 k-points, 277 bands, 100 eV screening cutoff): 2.4 min on 4 vCPUs (Intel Xeon).", "r²SCAN+SOC single point with band energies (8 atoms, 100 k-points, with a search for the band edges over many further k-points): 20 s on 16 vCPUs (Intel Xeon).", "Together these used 45 vCPU-minutes."]}}